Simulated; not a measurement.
{"formula": "CsTi(SO4)2", "space_group": "P-1", "property": "relaxed structure and formation energy", "method": {"name": "r²SCAN+U (U = 1.4 eV on Ti)", "program": "dft", "known_error": "On oxides and halides with a U in our tests, it missed measured formation enthalpies by 0.03 eV per atom and volumes by 1% on average. Its competing phases and elements may have used any of our builds. Put on one zero, their energies agreed within 0.13 meV per atom in nine of ten, but about one magnetic run in fifty ended in another state."}, "notes": ["A learned potential took the relaxation's first steps, and DFT finished it. No distortion of lower symmetry was looked for, except any that an order of spins or orbitals brings, so the crystal may be unstable against one.", "The hull is built from a list of measured and predicted phases of these elements, in the same method. Most of those were relaxed by a learned potential and then loosely by DFT, which in a few left the potential's cell as it was.", "The energies of the metals with a U, and of O₂, F₂ and Cl₂, each have a shift that is fitted to measured formation enthalpies.", "A label such as O1 counts that element's sites, in the structure's order.", "The formation energy is relative to bcc Cs, Ti's fitted energy, orthorhombic S₈ and O₂'s fitted energy.", "Our list of phases has no other structure of this formula, so none was compared.", "In our tests on six oxides and oxyhalides of Ti or V with one d electron, the gap in r²SCAN with a U was 0.1 to 0.7 eV too narrow in three, but about 0.8 too wide in the three whose measured gaps are only 0.1 to 0.2 eV.", "r²SCAN+U can choose the wrong magnetic order, or give one to a crystal that really has none.", "A U can give moments to a compound with one d electron that really has none, as it does the metal SrVO₃, and VO₂, whose ions really pair.", "With a U, an order of the d orbitals can distort a crystal far more than it really does."], "caution": "Some of these results are doubtful; see the notes after them.", "values": {"formation_energy_eV_per_atom": -2.135, "energy_above_hull_meV_per_atom": 0, "band_gap_eV": 1.84, "gap_is_direct": true, "least_direct_gap_eV": 1.84, "density_g_per_cm3": 3.27, "volume_Å3_per_atom": 15.78, "magnetic_order": "ferromagnetic", "kind_of_order_is_decided_in_this_method": false, "net_moment_μB_per_formula_unit": 1.0, "dimensions_of_bonding": 3, "is_polar": false, "nearest_neighbours_Å": {"S–O": 1.45, "Ti–O": 2.01, "Cs–O": 3.12}, "neighbours": {"Cs": "12 O at 3.12 to 3.67 Å", "Ti": "6 O (2 at 2.01, 2 at 2.06 and 2 at 2.07 Å) [TiO₆ octahedron]", "S": "4 O (1 at 1.45, 1 at 1.48 and 2 at 1.49 Å)", "O1, O2 and O4": "1 S at 1.48 to 1.49 Å, 1 Ti at 2.01 to 2.07 Å (S–O–Ti 140 to 145°) and 1 Cs at 3.51 to 3.67 Å", "O3": "1 S at 1.45 Å and 3 Cs (1 at 3.12, 1 at 3.13 and 1 at 3.14 Å)"}, "shortest_distances_of_other_pairs_Å": {"Cs–S": 3.9}, "lowest_mixture_of_other_formulas": [{"formula": "TiO(SO4)", "space_group": "C2/c", "share_of_atoms": 0.486, "formation_energy_eV_per_atom": -2.274, "structure_is_from": "the Materials Project"}, {"formula": "Cs2S2O7", "space_group": "P-1", "share_of_atoms": 0.458, "formation_energy_eV_per_atom": -1.903, "structure_is_by_analogy": true}, {"formula": "TiO2", "space_group": "I4_1/amd", "share_of_atoms": 0.042, "formation_energy_eV_per_atom": -3.301, "structure_is_from": "the Materials Project"}, {"formula": "S", "share_of_atoms": 0.014}], "energy_above_that_mixture_meV_per_atom": -19}, "structure": {"cell": {"a": 4.956, "b": 4.969, "c": 8.821, "alpha": 89.94, "beta": 89.53, "gamma": 60.67}, "sites": [["Cs", "1a", 0, 0, 0], ["Ti", "1b", 0, 0, 0.5], ["S", "2i", 0.3411, 0.3305, 0.3048], ["O", "2i", 0.0927, 0.2709, 0.365], ["O", "2i", 0.2945, 0.6268, 0.3669], ["O", "2i", 0.3304, 0.3393, 0.1404], ["O", "2i", 0.3541, 0.9235, 0.645]], "relaxed_in": "r²SCAN+U (U = 1.4 eV on Ti)", "before_relaxation": {"source": "a calculated one, made by putting other elements into a structure from the Materials Project or the Crystallography Open Database and relaxing it with the learned potential PET-OMat", "space_group": "P-3", "cell": {"a": 5.068, "c": 9.033}, "sites": [["Cs", "1a", 0, 0, 0], ["Ti", "1b", 0, 0, 0.5], ["S", "2d", "1/3", "2/3", 0.3089], ["O", "2d", "1/3", "2/3", 0.1469], ["O", "6g", 0.0937, 0.3619, 0.3649]]}}, "notes_on_the_results": {"notes": ["The crystal's relaxation began in space group P-3 with 12 atoms in the primitive cell, and didn't keep that symmetry.", "Through its 6 O, Ti shares corners with 6 S. Through its 4 O, S shares corners with 3 Ti. That count leaves out Cs.", "The TiO₂ in the mixture lies 8 meV per atom below its usual form, which is in space group P4_2/mnm (COD 9001681).", "The magnetic order is undecided, since the lowest states are too close to rank with confidence.", "Occupations of the d shells' natural orbitals, out of 1 for each spin, with U = 1.4 eV on Ti: Ti, majority 0.98, 0.21, 0.18, 0.11, 0.09 and minority 0.19, 0.17, 0.10, 0.08, 0.06.", "The electrons with a U may settle in several states, and this is the lowest that a search found in this cell. The orbitals with a U have less symmetry than the starting structure, and the atoms were free to follow.", "The band gap is direct, at the zone-boundary point k = (0, 0.5, −0.5). Both edges of the gap belong to the majority spin. The conduction bands are as low at the zone-boundary point k = (0, 0.5, 0), to within 0.01 eV. Here k is in the reciprocal axes of the conventional cell."]}, "run_times": {"relaxation_and_ground_state": ["The learned potential PET-MAD, first guess at the structure, which DFT may not use (12 atoms): 9 s on 4 vCPUs (AMD EPYC).", "r²SCAN+U single point (12 atoms, 75 k-points, spin-polarised): 33 s on 4 vCPUs (Intel Xeon).", "r²SCAN+U search for the lowest filling of the orbitals, 3 runs (12 atoms, 18 k-points, spin-polarised, light settings): 23 s to 2.6 min each on 4 vCPUs (Intel Xeon), summing to 3.9 min.", "r²SCAN+U single point, 15 runs (12 atoms): from 15 s (32 k-points, spin-polarised, light settings) to 62 s (75 k-points, spin-polarised) on 4 vCPUs (Intel Xeon), summing to 7.8 min.", "r²SCAN+U single point, 9 runs (spin-polarised): from 4 s (24 atoms, 16 k-points, light settings) to 1.8 min (48 atoms, 64 k-points) on 16 vCPUs, summing to 2.8 min.", "r²SCAN+U relaxation, 6 runs (spin-polarised): from 20 s (12 atoms, 75 k-points, 11 steps) to 69 s (24 atoms, 128 k-points, 2 steps) on 16 vCPUs, summing to 4.0 min.", "r²SCAN+U single point with band energies, 2 runs (12 atoms, 256 k-points, spin-polarised): 20 s (bands at 14 k-points) and 27 s (bands at 176 k-points) on 16 vCPUs (Intel Xeon).", "Together these used 2.8 vCPU-hours."]}}